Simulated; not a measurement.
{"property": "capture of carriers at a defect's level", "host": "β-Ga₂O₃", "formula": "Ga2O3", "space_group": "C2/m", "defect": "Li on a site of Ga next to Si on a site of Ga", "symbol": "Li_Ga–Si_Ga", "level": "(+1/0)", "lies_on": "site 1 of Ga's 2 kinds (4 O at a mean 1.84 Å in the crystal) and site 1 of Ga's 2 kinds (4 O at a mean 1.84 Å in the crystal)", "series": ["Capture at the levels of Li_Ga–Si_Ga in β-Ga₂O₃", "Capture at the (+1/0) level of Li_Ga in β-Ga₂O₃, alone and with a neighbouring defect", "Capture at the (+1/0) level of Si_Ga in β-Ga₂O₃, alone and with a neighbouring defect"], "method": "Every value is calculated by DFT, and not measured, in our plane-wave PAW DFT code. Each is under its method's name: the screened hybrid HSE06; DD-r²SCAN, which is r²SCAN with a share of 1/ε∞ = 0.265 of unscreened exact exchange; the middle-range hybrid HISS; or plain r²SCAN, whose gap is too narrow. The cell has 170 sites, on r²SCAN's lattice, with one mean-value k-point and smooth cutoffs centred on 510 eV (HSE06 and HISS) and 540 eV (DD-r²SCAN and r²SCAN). Each charge's start came from a search of many sites, shapes and spins in r²SCAN and HSE06, on an earlier build. HSE06 relaxed those starts. To find two states that a downhill path joins, one charge's structure is then given the other charge and relaxed. Each method relaxed both states at those spins, and followed each along the line through the minima, with closed shells kept unpolarised. Lower electronic states were searched for at both minima's structures, and not at the other points. The points take a looser SCF tolerance than the default, which moved a test's energy by under 0.2 meV. Where the carrier leaves its orbital on the defect, the difference of the two curves is extended as a straight line. Levels have Kumagai and Oba's correction (Phys. Rev. B 89, 195205), and count from that method's own band edges. The ions beyond the cell are added, as a second vibration that a point charge displaces, to the relaxation energies, Huang–Rhys factors, light, barriers and cross-sections. Cross-sections follow Alkauskas, Yan and Van de Walle (Phys. Rev. B 90, 075202), on each method's anharmonic curves. All take HSE06's electron–phonon coupling with the bands within 26 meV of the edge, uncorrected for the cell's charge, and a point charge's Sommerfeld factor at HSE06's harmonic mean mass. That analysis is by our own code. There is no spin–orbit coupling, dispersion term, vibrational entropy or narrowing of the gap by vibrations.", "lab_check": {"result": "This kind missed most of the marks that were set before it was compared with measurements. Only its levels passed. The figures are HSE06's, mostly for Si, Ge and GaN, and no gate oxide or silicon nitride was checked.", "levels": "Passed in HSE06 and DD-r²SCAN, and missed in the other two. 55 of 57 were found, and missed by 0.13 eV on average (10% of the gap), and by up to 0.67. DD-r²SCAN's missed by 0.13, HISS's by 0.18 and r²SCAN's by 0.28. Differences within a host missed by 0.14 eV, which is 90% of their mean size, though those over 0.2 eV had the right sign in 93% of pairs. The only three in oxides (Ga₂O₃ and ZnO) were all about 0.4 eV too shallow (34 to 71% of their depth). HSE06's gaps of GaN and AlN are 8% too narrow, and the other hybrids' 5 to 16% too wide. Oxides' gaps may be further off.", "relaxation_energies": "Missed. 20 were too large by 0.17 eV on average (53% of the measured mean), as an offset and not a factor, and the other hybrids' were larger still. In GaN about 0.07 eV of that comes from how the measured ones are defined. Changes within a host were good to 28%, and those over 0.1 eV had the right sign in 96% of pairs. Ten phonon energies were 37% too low, largely as they leave out the ions beyond the cell.", "light": "Missed. All 16 energies were too low, by 0.45 eV on average (17%; DD-r²SCAN's missed by 12% and HISS's by 11%) and by up to 1.3 in ZnO, though changes over 0.2 eV within a host all had the right sign. Ten widths in GaN were within 11% on average, but their order was unreliable.", "cross_sections": "Missed badly. 30 of 44 got a value. The 16 that release under three times their relaxation energy were off by a median factor of 10, and by up to 10⁵. The other 14 were off by a median factor of about 6,000, and by up to 10¹⁰ or more, nearly all too low, as were all 7 at attractive centres.", "barriers": "Missed. The cross-sections' own had a value for only 11, which missed by 0.02 eV on average, or as much as their size. Of the 16 classical barriers on the curves, 8 were under 0.1 eV, and the rest were 0.12 to 2.3 eV. So a high barrier or a small cross-section here doesn't show that the real capture is slow."}, "known_error": "A random sample, of 69 levels of 25 defects, was repeated in HSE06 in a cell about twice as large, at one k-point. In gaps over 2 eV the levels moved by 0.3% of the gap on average, the relaxation energies by 1.5% of their mean and the barriers by 5% of theirs. In narrower gaps those were 1.3%, 7% and 27%, the last mostly in a few cases. Cross-sections typically moved under twofold, but at worst by over 10⁵ (in Ge). By the later, fuller set of those repeats, about one in nine distances between the minima, and one in seven Huang–Rhys factors, moved by 10% or more. Searching 26 crossings in all coordinates changed their barriers by about 20% of their mean, and lowered 5 by over 0.1 eV. In a small cell, VASP's HSE06 repeated 172 sums of the two relaxation energies to 0.3% of their mean in the wider gaps, and to 0.5% in the narrower. In one more it ended in another electronic state, and was 55% higher. A barrier that rests on an extended curve is rough. Searching 61 defects again, with three times the random moves, found a lower state at 7 of their 183 stable charges (4%).", "definitions": "Q is the mass-weighted distance along the straight line from the higher charge's minimum (x = 0) to the lower's (x = 1). A charge's relaxation energy is its energy at the other's structure above its own minimum. Its phonon energy is from the cell's curvature along Q about that minimum, and its Huang–Rhys factor counts the phonons in its relaxation. A barrier on the curves is the least classical energy at which the two states meet, with the carrier at its band's edge. Tunnelling or a crossing off the line can make a real activation energy far lower, and a repulsive centre's field adds to it. Marcus's is (released − λ)²/4λ, for the mean relaxation energy λ, where the two are within twofold. A capture is inverted if it releases more than the final charge's relaxation energy. Light's energies are vertical ones, between the level and that band's edge. They're given where they lie in the gap and both charges keep the carrier on the defect, and don't show that it glows. A width is at half height, for a Gaussian. It takes one vibration along the line for all those in the cell, and so is narrower than they would give wherever soft and stiff ones both take part. A cross-section is for direct capture by many phonons alone, into one final structure, and is the coefficient over √(3kT/m), with the density-of-states mass. It leaves out capture through excited or hydrogen-like states, other vibrations, Auger capture and light, so a real one can be far larger. The carrier is taken to be in its band, though many oxides trap holes by themselves. A host's atom between the sites, with an empty site beside it, has sometimes just swung aside by about 1 Å, with its bonds whole. A small v is a vacancy.", "notes_with_values_in_HSE06_unless_they_name_another_method": ["In this host HSE06 traps a hole with no defect, about 0.24 eV from its band's edge. So a defect binds one only by as much as its level is deeper than that."], "band_gap_eV": {"HSE06": 4.21, "DD-r²SCAN": 5.54, "HISS": 5.39, "r²SCAN": 3.02}, "level_above_valence_band_eV": {"HSE06": 1.09, "DD-r²SCAN": 1.9, "HISS": 1.72, "r²SCAN": 0.27}, "distance_between_the_minima_u½Å": {"HSE06": 2.36, "DD-r²SCAN": 2.42, "HISS": 2.47, "r²SCAN": 1.94}, "longest_move_of_an_atom_Å": {"HSE06": 0.21, "DD-r²SCAN": 0.18, "HISS": 0.17, "r²SCAN": 0.13}, "part_of_each_relaxation_energy_from_ions_beyond_the_cell_eV": 0.3, "states": [{"charge": 1, "net_spin_μB": 2, "structure_in_HSE06": "One Li lies on a 4-fold site of Ga, with 4 O at 1.84 to 1.97 Å. One Si lies on a 4-fold site of Ga, with 4 O at 1.60 to 1.67 Å. Those two atoms are 2.89 Å apart.", "relaxation_is_a_rough_one_from_an_extended_curve_in": "r²SCAN", "relaxation_energy_eV": {"HSE06": 1.11, "DD-r²SCAN": 1.3, "HISS": 1.37, "r²SCAN": 0.71}, "phonon_energy_meV": {"HSE06": 36, "DD-r²SCAN": 37, "HISS": 37, "r²SCAN": 33}, "Huang_Rhys_factor": {"HSE06": 26.0, "DD-r²SCAN": 31.0, "HISS": 32.0, "r²SCAN": 16.0}}, {"charge": 0, "net_spin_μB": 1, "structure_in_HSE06": "One Li lies on a 4-fold site of Ga, with 4 O at 1.84 to 2.02 Å. One Si lies on a 4-fold site of Ga, with 4 O at 1.60 to 1.67 Å. Those two atoms are 2.96 Å apart.", "relaxation_energy_eV": {"HSE06": 1.16, "DD-r²SCAN": 1.4, "HISS": 1.48, "r²SCAN": 0.8}, "phonon_energy_meV": {"HSE06": 40, "DD-r²SCAN": 43, "HISS": 43, "r²SCAN": 35}, "Huang_Rhys_factor": {"HSE06": 25.0, "DD-r²SCAN": 30.0, "HISS": 31.0, "r²SCAN": 18.0}}], "electron_capture": {"reaction": "Li_Ga–Si_Ga(+1) + e⁻ → Li_Ga–Si_Ga(0)", "centre": "attractive", "energy_released_eV": {"HSE06": 3.12, "DD-r²SCAN": 3.64, "HISS": 3.67, "r²SCAN": 2.75}, "barrier_rests_on_an_extended_curve_in": "HSE06, DD-r²SCAN, HISS and r²SCAN", "barrier_on_the_curves_eV": {"HSE06": "0.8 to 1.3, by where the extension begins"}, "Marcus's_barrier_eV": {"HSE06": 0.87, "DD-r²SCAN": 0.97, "HISS": 0.89, "r²SCAN": 1.32}, "emitted_light_eV": {"HSE06": 1.96, "DD-r²SCAN": 2.24, "HISS": 2.19, "r²SCAN": 1.95}, "its_width_at_0_K_eV": {"HSE06": 0.47, "DD-r²SCAN": 0.59, "HISS": 0.62, "r²SCAN": 0.47}, "absorbed_light_that_frees_the_carrier_eV": {"DD-r²SCAN": 4.94, "HISS": 5.04}, "doubts_on_the_cross_section": "The coupling along the line is very weak, as it is where symmetry forbids it, so other vibrations, or a band just past the edge, may carry the capture. An attractive centre often captures much faster through its hydrogen-like states.", "direct_multiphonon_cross_section_at_300_K_cm²": {"DD-r²SCAN": "under 1e-24", "HISS": 3.2e-24, "r²SCAN": "under 1e-24"}, "in_HSE06": {"coupling_eV_per_u½Å": 0.0024, "coupling_taken_at": "Li_Ga–Si_Ga(0)", "Sommerfeld_factor_at_300_K": 7.7}}, "hole_capture": {"reaction": "Li_Ga–Si_Ga(0) + h⁺ → Li_Ga–Si_Ga(+1)", "centre": "neutral", "energy_released_eV": {"HSE06": 1.09, "DD-r²SCAN": 1.9, "HISS": 1.72, "r²SCAN": 0.27}, "barrier_rests_on_an_extended_curve_in": "DD-r²SCAN and r²SCAN", "barrier_on_the_curves_eV": {"HSE06": 0.0, "DD-r²SCAN": 0.09, "HISS": 0.03, "r²SCAN": 0.07}, "Marcus's_barrier_eV": {"HSE06": 0.0, "DD-r²SCAN": 0.06, "HISS": 0.01, "r²SCAN": 0.08}, "emitted_light_eV": {"DD-r²SCAN": 0.6, "HISS": 0.35}, "absorbed_light_that_frees_the_carrier_eV": {"HSE06": 2.25, "DD-r²SCAN": 3.3, "HISS": 3.2, "r²SCAN": 1.07}, "direct_multiphonon_cross_section_at_300_K_cm²": {"HSE06": 2.7e-15, "DD-r²SCAN": 3.4e-16, "HISS": 1.4e-15, "r²SCAN": 1.4e-16}, "its_range_among_the_hybrids_in_decades": 0.9, "in_HSE06": {"coupling_eV_per_u½Å": 0.01, "coupling_taken_at": "Li_Ga–Si_Ga(+1)", "Sommerfeld_factor_at_300_K": 1.0, "coefficient_at_300_K_cm³_per_s": 1.6e-08, "cross_section_cm²": {"150 K": 4.3e-15, "450 K": 2e-15}, "its_activation_energy_near_300_K_eV": -0.02}}, "agreement_between_methods": {"the_level_lies": {"in the gap's lower half": "HSE06, DD-r²SCAN, HISS and r²SCAN"}, "the_lower_barrier_on_the_curves_is": {"the hole's": "DD-r²SCAN, HISS and r²SCAN"}, "the_electron's_capture_is": {"inverted": "HSE06, DD-r²SCAN, HISS and r²SCAN"}, "the_hole's_capture_is": {"not inverted": "HSE06 and r²SCAN", "inverted": "DD-r²SCAN and HISS"}, "range_of_λ_among_the_hybrids_as_percent_of_its_mean": 22}, "atoms_in_HSE06": {"orbital_that_takes_the_carrier": "By Löwdin's projections at x = 0.5 and one k-point, which can make like atoms differ, it has 68% on O6 (mostly p) and 10% on O8 (mostly p), and 2% on the half of the atoms that is furthest from the defect.", "columns": "atom | place at x = 0, in Å from the defect's middle | move to x = 1, in Å | moments at x = 0 and 1, in μB | Bader charges likewise", "nearest_atoms": ["Li1 | -0.04 1.44 0.10 | 0.07 0.09 0.03 | 0.01 0.01 | 0.89 0.89", "Si1 | 0.04 -1.44 -0.10 | 0.00 0.01 0.01 | 0.00 0.00 | 3.29 3.29", "O2 | -0.40 -1.46 -1.71 | 0.00 0.00 0.00 | 0.00 0.00 | -1.53 -1.53", "O3 | 0.90 -2.85 0.14 | 0.00 0.01 0.00 | 0.00 0.00 | -1.51 -1.51", "O4 | -1.22 -1.49 0.99 | -0.01 0.00 0.00 | 0.00 0.00 | -1.54 -1.54", "O5 | -1.42 1.60 1.32 | 0.01 -0.01 0.01 | 0.00 0.00 | -1.37 -1.37", "O6 | 0.97 3.10 0.31 | 0.05 -0.02 -0.10 | 0.79 0.02 | -0.81 -1.35", "O7 | -0.36 1.59 -1.84 | -0.03 0.00 0.00 | 0.87 0.86 | -0.77 -0.77", "Ga1 | -0.06 4.63 -0.09 | 0.10 -0.10 0.01 | 0.01 0.00 | 1.98 1.97", "O8 | 0.45 3.12 2.79 | -0.05 0.00 0.21 | 0.11 0.00 | -1.28 -1.34", "Ga2 | 2.97 3.09 0.57 | -0.12 0.00 -0.06 | 0.01 0.00 | 2.05 2.04", "O10 | 2.76 4.62 1.95 | -0.01 0.03 0.01 | 0.00 0.00 | -1.34 -1.35", "O11 | 4.82 3.10 1.22 | -0.06 0.00 0.00 | 0.00 0.00 | -1.35 -1.34"]}, "curves_in_HSE06": {"columns": "x | Q in u½Å | the cell's energy in eV above its own minimum, of Li_Ga–Si_Ga(+1) | of Li_Ga–Si_Ga(0). Brackets mark a point that the curve leaves out, as one charge's electrons are changing their state there or before it, and a dash one that wasn't obtained.", "points": ["-1.71 | -4.03 | 2.611 | –", "-1.26 | -2.98 | 1.406 | –", "-0.83 | -1.96 | 0.603 | (1.987)", "-0.41 | -0.96 | 0.142 | (1.343)", "0.00 | 0.00 | 0.000 | 0.861", "0.25 | 0.59 | 0.053 | 0.539", "0.50 | 1.18 | 0.212 | 0.254", "0.75 | 1.77 | 0.470 | 0.066", "1.00 | 2.36 | 0.810 | 0.000", "1.37 | 3.23 | (1.316) | 0.152", "1.73 | 4.07 | – | 0.614", "2.08 | 4.91 | – | 1.416", "2.44 | 5.76 | – | 2.620"]}, "host_crystal": {"primitive_cell_Å": ["0.0000 3.0398 0.0000", "-1.3888 0.0000 5.6410", "6.1283 -1.5199 0.0022"], "supercell_matrix": [[-2, -2, -1], [-4, 1, 0], [1, -1, -2]], "nearest_image_Å": 12.6, "means_over_directions_in_r²SCAN": {"optical_permittivity": 3.78, "static_permittivity": 11.0, "mean_longitudinal_optical_phonon_meV": 80}, "masses_of_one_band_and_valley_in_HSE06": {"electron": {"density_of_states": 0.27, "harmonic_mean": 0.27}, "hole": {"density_of_states": 3.7, "harmonic_mean": 3.6}}}, "run_times": ["HSE06 relaxation and search for lower electronic states in our DFT code, 3 runs (170 atoms): 35 to 40 s each on one H100.", "HSE06 in our DFT code: both charges' relaxations, the points of both curves, and the searches for lower electronic states (170 atoms): 292 s on one H100.", "HSE06 relaxation of the perfect supercell, and band edges in the primitive cell, in our DFT code (170 atoms): 19 s on one H200.", "HSE06 electron–phonon couplings with the band edges in our DFT code (170 atoms): 214 s on one H100.", "DD-r²SCAN in our DFT code: both charges' relaxations, the points of both curves, and the searches for lower electronic states (170 atoms): 419 s on one H100.", "DD-r²SCAN relaxation of the perfect supercell, and band edges in the primitive cell, in our DFT code (170 atoms): 17 s on one H200.", "HISS in our DFT code: both charges' relaxations, the points of both curves, and the searches for lower electronic states (170 atoms): 380 s on one H100.", "HISS relaxation of the perfect supercell, and band edges in the primitive cell, in our DFT code (170 atoms): 51 s on one H200.", "r²SCAN in our DFT code: both charges' relaxations, the points of both curves, and the searches for lower electronic states (170 atoms): 1,528 s on 32 vCPUs (AMD EPYC 9755).", "r²SCAN relaxation of the perfect supercell, and band edges in the primitive cell, in our DFT code (170 atoms): 20 s on 32 vCPUs (AMD EPYC)."]}